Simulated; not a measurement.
{"formula": "Ba5Ta4O15", "space_group": "P-3m1", "property": "point defect", "of": {"defect": "Mo on Ta's site", "site": ["Ta", "2c", 0, 0, 0.3137]}, "method": {"name": "r²SCAN supercell at one k-point, searched from several starting structures in PBEsol, corrected for its size, and set against HSE06's band edges", "program": "VASP 6.6.1, with our DFT code for the band edges and the permittivity, and pydefect 0.10.1 for the correction", "known_error": "Twenty donors' levels were 0.15 eV from measured ones on average, but the seven deeper than 0.1 eV were 0.4 off and the worst 1.4; formation energies were 0.5 eV off for Schottky and Frenkel pairs, nearly all in halides, and a like calculation of neutral oxygen vacancies was 0.8 eV off."}, "notes": ["Where Mo has a partly filled d or f shell, its levels are less sure, since r²SCAN misplaces such a shell.", "Each charge's spin was chosen in PBEsol, at a k-point that splits degenerate levels, so a higher one may be the true one. Only the nearest neighbours are listed, so longer bonds may be left out. In such a compound of Ta, HSE06's gap may be too wide as well as too narrow, and the levels' depths err with it. The edges' error also passes into the formation energies of charged states, and of those with a shallow or localised carrier.", "The remaining notes are on the crystal's structure and ground state.", "In a wide-gap oxide of Ti, V, Nb, Ta, Mo or W, the gap in r²SCAN is typically 0 to 15% below the measured edge of absorption, by our tests.", "With spin–orbit coupling a gap in r²SCAN is usually too narrow, so it needn't be nearer the real one than the gap without."], "caution": "Some of these results are doubtful; see the notes after them.", "values": {"host_band_gap_eV": 4.53, "stable_charges": [1, 0, -1], "transition_levels": [{"charges": "+1/0", "above_valence_band_eV": 3.54, "below_conduction_band_eV": 0.98}, {"charges": "0/-1", "above_valence_band_eV": 4.14, "below_conduction_band_eV": 0.39}], "formation_energy_with_fermi_level_at_valence_band_top_eV": {"+1": -3.41, "0": 0.14, "-1": 4.28}, "formation_energy_with_fermi_level_in_mid_gap_eV": -1.14, "growth_for_these_energies": {"favours_the_defect": "most", "chemical_potentials_from_elements_at_0_K_eV": {"Mo": -0.48, "Ta": -3.98}, "in_equilibrium_with": ["solid Ba₂MoO₅ (structure by analogy)", "solid BaMoO₄ from the Materials Project", "solid BaMoO₃ from the Materials Project"]}, "unpaired_electrons": {"+1": 0, "0": 1, "-1": 2}, "capture_of_a_carrier": {"charge_before": 0, "captures": "hole", "zero_phonon_line_eV": 3.54, "relaxation_energy_eV": 0.95, "mean_phonon_energy_meV": 80, "huang_rhys_factor": 11.8, "classical_barrier_to_nonradiative_capture_eV": 1.78, "emission_peak_if_radiative_eV": 2.6, "emission_width_at_300_K_eV": 0.68}}, "structure": {"cell": {"a": 5.8, "c": 11.85}, "sites": [["Ba", "1a", 0, 0, 0], ["Ba", "2d", "1/3", "2/3", 0.2114], ["Ba", "2d", "1/3", "2/3", 0.5681], ["Ta", "2c", 0, 0, 0.3137], ["Ta", "2d", "1/3", "2/3", 0.8962], ["O", "3e", 0.5, 0, 0], ["O", "6i", 0.1633, 0.8367, 0.3859], ["O", "6i", 0.1689, 0.8311, 0.8093]], "relaxed_in": "r²SCAN", "starting_structure": "a measured one from the Crystallography Open Database"}, "ground_state": {"method": "r²SCAN", "program": "our DFT code", "energy_above_hull_meV_per_atom": 0, "magnetic_order": "none"}, "notes_on_the_results": {"notes": ["Charges from +1 to −3 were calculated, in a supercell of 72 atoms whose images lie 10.0 Å apart. There, at one mean-value k-point, away from Γ, VASP relaxed 19 defect structures with PBEsol, and then, with r²SCAN, the best at each charge that the defect held. A relaxation stops, often at its first step in the second functional, once it is predicted to gain under 4 meV more in the first or 8 meV in the second, and that gain is counted. One that runs out of steps may have up to 50 meV left. The size correction (after Kumagai and Oba) uses a static permittivity of 19 to 49 by axis. Of two sites it is on the one that is lowest at a charge of +1, by 0.97 eV in PBEsol. Its other charges were started only there, and on another site its levels may differ.", "Aligned by the mean electrostatic potential, HSE06's valence-band top lies 0.70 eV below r²SCAN's, and its conduction-band bottom 0.24 eV above r²SCAN's, whose gap is 3.58 eV with the supercell's settings. These values leave out spin–orbit coupling, which narrows the ground state's gap by 0.11 eV. Unless it is said below, a deep level stays put while those edges move, so its depth changes by that edge's shift.", "At a charge of +1, it has 6 O at 1.76 to 2.20 Å, where Ta had 6 O at 1.85 to 2.24 Å. At a charge of 0, with one unpaired electron and 75% of the atoms' spin on one Mo, it has 6 O at 1.78 to 2.24 Å, where Ta had 6 O at 1.85 to 2.24 Å. At a charge of −1, with two unpaired electrons and 67% of the atoms' spin on one Mo, it has 6 O at 1.85 to 2.26 Å, where Ta had 6 O at 1.85 to 2.24 Å.", "At a charge of 0 the defect can capture a hole from the valence-band top, which frees 3.54 eV. The atoms then move, by 2.4 amu^½ Å in mass-weighted distance, and give 0.95 eV to phonons, so the emission peaks at 2.60 eV. Of that relaxation, 0.38 eV is the correction for the cell's size, mostly for the ions' polarisation beyond it. The motion and its forces are only those within the cell. By the forces that set off that motion, the phonons' mean energy is 80 meV, and so the Huang–Rhys factor is 12. That makes the band 0.65 eV wide at half its height in the cold, and 0.68 eV at 300 K. The two states' parabolas cross 1.8 eV up, which is the classical barrier to capture without light. Any error in HSE06's gap passes into these energies. Stiff modes rule the phonons' mean energy, so the Huang–Rhys factor is a lower bound. The hole is taken from its band's edge, though by this method it first traps itself in this crystal, by 0.68 eV, which would lower the zero-phonon line by as much. In our tests in GaN, this method's emission peaks were 0.15 to 0.9 eV too low.", "These numbers aren't settled, and are only for information. With the Fermi level at the valence-band top, the formation energy came out at 13.61 eV at a charge of −3.", "O₂ is taken as no richer than at 1000 K and 1 bar, and all else is at 0 K. With the Fermi level less than 3.41 eV above the valence-band top, or less than 0.25 eV below the conduction-band bottom, its energy is below zero, so it would form until it had pushed the Fermi level back."]}, "run_times": {"this_property": ["Our DFT code, HSE06 single point with band energies (24 atoms, 36 k-points, bands at 1 k-point): 71 s on 16 vCPUs (AMD EPYC).", "Our DFT code, r²SCAN single point with band energies (24 atoms, 75 k-points, bands at 4 k-points): 15 s on 4 vCPUs (AMD EPYC).", "Our DFT code, r²SCAN DFPT Γ-point phonons, permittivity and Born charges with their ground state (24 atoms, 36 k-points, further k-points of its own for the field's response): 56 s on 16 vCPUs (AMD EPYC).", "pydefect, finite-size charge corrections, 23 runs: 2 to 3 s each on 4 vCPUs (AMD EPYC), summing to 54 s.", "Its runs, timed or not, include those on the perfect crystal, and any on an element, but not those behind its hull of competing phases."]}}